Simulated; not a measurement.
{"formula": "Ca3Al2N4", "space_group": "C2/c", "property": "point defect", "of": {"defect": "Mn on Al's site"}, "method": {"name": "HSE06 supercell at one k-point, with the atoms held where r²SCAN left them after a search in PBEsol, and corrected for its size", "program": "VASP 6.6.1, with our DFT code for the band gap and the permittivities, and pydefect 0.10.1 for the correction", "known_error": "Twelve levels of V to Ni in five semiconductors, none an oxide or halide, lay 0.2 eV too near the valence band on average and up to 0.75."}, "notes": ["Charges from +4 to −2 were calculated, in a supercell of 72 atoms whose images lie 9.9 Å apart. There, at one mean-value k-point, away from Γ, VASP relaxed 37 defect structures with PBEsol, and then, with r²SCAN, the best at each charge that the defect held. A relaxation stops, often at its first step in the second functional, once it is predicted to gain under 4 meV more in the first or 8 meV in the second, and that gain is counted. One that runs out of steps may have up to 50 meV left. The size correction (after Kumagai and Oba) uses a static permittivity of 15 to 20 by axis.", "Where Mn has a partly filled d or f shell, its levels are less sure, since its structures and spins are r²SCAN's, and a hybrid too can misplace such a shell.", "Only the nearest neighbours are listed, so longer bonds may be left out.", "The remaining notes are on the crystal's structure and ground state.", "The gap in r²SCAN is typically 20 to 30% too narrow, by our tests."], "caution": "Some of these results are doubtful; see the notes after them.", "values": {"host_band_gap_eV": 3.75, "stable_charges": [2, 1, 0, -1], "transition_levels": [{"charges": "+2/+1", "above_valence_band_eV": 0.83, "below_conduction_band_eV": 2.92}, {"charges": "+1/0", "above_valence_band_eV": 1.29, "below_conduction_band_eV": 2.46}, {"charges": "0/-1", "above_valence_band_eV": 1.82, "below_conduction_band_eV": 1.93}]}, "structure": {"cell": {"a": 10.553, "b": 8.23, "c": 5.495, "beta": 92.14}, "sites": [["Ca", "4e", 0, 0.1014, 0.25], ["Ca", "8f", 0.1157, 0.362, 0.546], ["Al", "8f", 0.2047, 0.1187, 0.912], ["N", "8f", 0.1221, 0.319, 0.0194], ["N", "8f", 0.1632, 0.0734, 0.5817]], "relaxed_in": "r²SCAN", "starting_structure": "a measured one from the Crystallography Open Database"}, "ground_state": {"method": "r²SCAN", "program": "our DFT code", "energy_above_hull_meV_per_atom": 0, "magnetic_order": "none"}, "notes_on_the_results": {"notes": ["VASP then ran HSE06 on seven of the defect's structures and on the perfect cell, with the atoms held. Those are the states that were stable in r²SCAN or might become so, and the hybrid hasn't tested any other charge. The valence-band top is the perfect cell's highest level, moved by r²SCAN's step from its k-point to the true top, and the gap of 3.7 eV is HSE06's by our DFT code.", "As the Fermi level rises through the gap, the defect's charge goes from +2 to +1, then 0, then −1. (+2/+1) lies 0.83 eV above the valence-band top and 2.92 eV below the conduction-band bottom. (+1/0) lies 1.29 eV above the valence-band top and 2.46 eV below the conduction-band bottom. (0/−1) lies 1.82 eV above the valence-band top and 1.93 eV below the conduction-band bottom.", "Counting from the valence-band top, the study from r²SCAN's energies, in the same gap, has (+3/+2) at 0.08 eV; (+2/+1) at 1.25 eV; (+1/0) at 1.68 eV; (0/−1) at 2.14 eV.", "At a charge of +2, with two unpaired electrons and 91% of the atoms' spin on one Mn, it has 4 N at 1.79 to 1.84 Å, where Al had 4 N at 1.89 to 1.97 Å. At a charge of +1, with three unpaired electrons and 94% of the atoms' spin on one Mn, it has 4 N at 1.85 to 1.96 Å, where Al had 4 N at 1.89 to 1.97 Å. At a charge of 0, with four unpaired electrons and 95% of the atoms' spin on one Mn, it has 4 N at 1.92 to 2.10 Å, where Al had 4 N at 1.89 to 1.97 Å. At a charge of −1, with five unpaired electrons and 94% of the atoms' spin on one Mn, it has 4 N at 2.03 to 2.15 Å, where Al had 4 N at 1.89 to 1.97 Å.", "In HSE06 some of the charge is in a band at a charge of −2, so that state is left out.", "HSE06 often makes so wide a gap too narrow, by a few tenths of an eV or, in the widest, by over 2 eV, so levels may lie further from one edge or both than is given, and one just inside the true gap may be missed.", "Another form of this crystal is 5 meV per atom lower, so this one may be unstable to a distortion that this supercell can't hold."]}, "run_times": {"this_property": ["Our DFT code, r²SCAN single point (18 atoms, 48 k-points): 7 s on 4 vCPUs (AMD EPYC).", "Our DFT code, HSE06 single point with band energies (18 atoms, 50 k-points, bands at 2 k-points): 86 s on 16 vCPUs (AMD EPYC).", "Our DFT code, r²SCAN single point with band energies (18 atoms, 90 k-points, bands at 4 k-points): 13 s on 4 vCPUs (AMD EPYC).", "Our DFT code, r²SCAN DFPT Γ-point phonons, permittivity and Born charges with their ground state (18 atoms, 72 k-points, further k-points of its own for the field's response): 33 s on 16 vCPUs (AMD EPYC).", "pydefect, finite-size charge corrections, 42 runs: 2 to 3 s each on 4 vCPUs, summing to 97 s.", "Its runs, timed or not, include those on the perfect crystal, and the semilocal search for the defect's structures."]}}